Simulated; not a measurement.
{"formula": "Cs2Mn3Br8", "space_group": "C2/m", "property": "relaxed structure and formation energy", "method": {"name": "r²SCAN+U+rVV10 (U = 1.7 eV on Mn)", "program": "dft", "known_error": "On oxides and halides with a U in our tests, it missed measured formation enthalpies by 0.03 eV per atom and volumes by 2% on average. Its competing phases and elements may have used any of our builds. Put on one zero, their energies agreed within 0.13 meV per atom in nine of ten, but about one magnetic run in fifty ended in another state."}, "notes": ["A learned potential took the relaxation's first steps, and DFT finished it. No distortion of lower symmetry was looked for, except any that an order of spins or orbitals brings, so the crystal may be unstable against one.", "The hull is built from a list of measured and predicted phases of these elements, in the same method. Most of those were relaxed by a learned potential and then loosely by DFT, which in a few left the potential's cell as it was.", "The energies of the metals with a U, and of O₂, F₂ and Cl₂, each have a shift that is fitted to measured formation enthalpies.", "A label such as Mn1 counts that element's sites, in the structure's order.", "The formation energy is relative to bcc Cs, Mn's fitted energy and solid Br₂.", "Our list of phases has no other structure of this formula, so none was compared.", "Its gap is called direct or indirect in the zone of the magnetic cell, which is twice as large as the crystal's primitive cell and folds its bands.", "In our tests on five chlorides and bromides, the gap in r²SCAN with a U was up to 1.5 eV too narrow.", "r²SCAN+U+rVV10 can choose the wrong magnetic order, or give one to a crystal that really has none."], "structure": {"cell": {"a": 17.177, "b": 7.958, "c": 6.926, "beta": 106.38}, "sites": [["Cs", "4i", 0.2586, 0, 0.8289], ["Mn", "2a", 0, 0, 0], ["Mn", "4h", 0, 0.2599, 0.5], ["Br", "4i", 0.0916, 0, 0.3932], ["Br", "4i", 0.4001, 0, 0.5529], ["Br", "8j", 0.0874, 0.2373, 0.8858]], "relaxed_in": "r²SCAN+U+rVV10 (U = 1.7 eV on Mn)", "before_relaxation": {"source": "a guess, made by putting other elements into a known structure and scaling its cell", "space_group": "C2/m", "cell": {"a": 17.374, "b": 8.205, "c": 7.04, "beta": 107.23}, "sites": [["Cs", "4i", 0.2658, 0, 0.8253], ["Mn", "2a", 0, 0, 0], ["Mn", "4h", 0, 0.26, 0.5], ["Br", "4i", 0.0893, 0, 0.3925], ["Br", "4i", 0.4023, 0, 0.5357], ["Br", "8j", 0.0853, 0.226, 0.8786]]}}, "values": {"formation_energy_eV_per_atom": -1.482, "energy_above_hull_meV_per_atom": 72, "band_gap_eV": 3.67, "gap_is_direct": false, "least_direct_gap_eV": 3.74, "density_g_per_cm3": 3.91, "volume_Å3_per_atom": 34.93, "magnetic_order": "antiferromagnetic", "kind_of_order_is_decided_in_this_method": true, "net_moment_μB_per_formula_unit": 0.0, "dimensions_of_bonding": 3, "is_polar": false, "nearest_neighbours_Å": {"Mn–Br": 2.66, "Cs–Br": 3.49}, "neighbours": {"Cs": "6 Br at 3.49 to 3.61 Å [distorted CsBr₆ trigonal prism]", "Mn1": "6 Br (4 at 2.67 and 2 at 2.73 Å) [MnBr₆ octahedron, angles 85 to 95°]", "Mn2": "6 Br (2 at 2.66, 2 at 2.68 and 2 at 2.82 Å) [MnBr₆ octahedron, angles 83 to 96°]", "Br1": "3 Mn (1 at 2.73 and 2 at 2.82 Å) and 1 Cs at 3.53 Å", "Br2": "2 Mn at 2.66 Å (92° apart) and 1 Cs at 3.49 Å", "Br3": "2 Mn at 2.67 and 2.68 Å (98° apart) and 2 Cs at 3.51 and 3.61 Å"}, "shortest_distances_of_other_pairs_Å": {"Mn–Mn": 3.82}, "lowest_mixture_of_other_formulas": [{"formula": "CsMnBr3", "space_group": "P6_3/mmc", "share_of_atoms": 0.769, "formation_energy_eV_per_atom": -1.643, "structure_is_from": "the Materials Project"}, {"formula": "MnBr2", "space_group": "P-3m1", "share_of_atoms": 0.231, "formation_energy_eV_per_atom": -1.259, "structure_is_from": "the Materials Project"}], "energy_above_that_mixture_meV_per_atom": 72}, "notes_on_the_results": {"notes": ["Through its 6 Br, each Mn shares edges with 4 Mn. That count leaves out Cs.", "Occupations of the d shells' natural orbitals, out of 1 for each spin, with U = 1.7 eV on Mn: Mn1, majority 1.00 × 5 and minority 0.11, 0.09, 0.03, 0.02 × 2; Mn2, majority 1.00 × 5 and minority 0.10, 0.09, 0.03, 0.02 × 2."]}, "run_times": {"relaxation_and_ground_state": ["The learned potential PET-OMat, first guess at the structure, which DFT may not use (13 atoms): 8 s on 4 vCPUs (AMD EPYC).", "r²SCAN+U+rVV10 single point, 4 runs (13 atoms, spin-polarised): from 15 s (16 k-points, light settings) to 32 s (24 k-points) on 4 vCPUs (Intel Xeon), summing to 96 s.", "r²SCAN+U+rVV10 single point, 15 runs (spin-polarised): from 7 s (13 atoms, 36 k-points, light settings) to 38 s (13 atoms, 120 k-points) on 16 vCPUs (Intel Xeon), summing to 4.5 min.", "r²SCAN+U+rVV10 relaxation (13 atoms, 24 k-points, spin-polarised, 6 steps): 22 s on 16 vCPUs (Intel Xeon).", "r²SCAN+U+rVV10 single point with band energies, 2 runs (26 atoms, 60 k-points, spin-polarised): 92 s (bands at 14 k-points) and 1.7 min (bands at 69 k-points) on 16 vCPUs (Intel Xeon).", "Together these used 2.3 vCPU-hours."]}}